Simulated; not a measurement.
{"material": "amorphous Ge₅Te₅₅Se₄₀", "nominal_atomic_percent": {"Ge": 5.0, "Se": 40.0, "Te": 55.0}, "how_its_cells_were_made": "A learned potential (a NEP) cooled 6 melts of about 100 atoms (starting temperature 1200 K) at 0.7 K/ps, under 0.3 GPa, and another, PET-MAD, annealed them. VASP, in r²SCAN+rVV10 without spin, then relaxed each glass's atoms and volume at 0 K. The melts were cooled under a load, which was chosen to bring six trial glasses near their measured densities. So fast a quench leaves more disorder than a real glass has, and the composition may really crystallise or unmix.", "cell": "Number 2 of 4. One cell's values scatter about the glass's.", "atoms_in_the_cell": {"Ge": 5, "Se": 40, "Te": 55}, "structure": {"method": "A learned potential's quench, last relaxed in r²SCAN+rVV10 by our DFT code.", "cubic_cell_side_angstrom": 14.971, "positions_angstrom": {"Ge": [[5.98, 10.53, 14.07], [5.64, 13.85, 0.71], [0.86, 0.76, 4.91], [2.88, 4.37, 0.23], [6.44, 0.6, 7.32]], "Se": [[11.95, 2.95, 9.74], [7.96, 1.57, 5.82], [2.93, 5.59, 13.15], [1.81, 10.55, 3.91], [0.71, 3.42, 0.72], [3.49, 13.38, 14.78], [5.45, 3.28, 4.13], [11.25, 14.84, 14.39], [1.88, 11.82, 10.91], [5.8, 13.84, 10.35], [8.3, 14.02, 12.73], [4.51, 12.05, 13.0], [0.38, 11.52, 9.1], [5.11, 2.39, 8.21], [4.79, 14.24, 6.27], [11.78, 0.57, 3.23], [5.01, 8.4, 14.5], [4.42, 2.65, 14.92], [9.37, 7.25, 13.35], [11.87, 7.09, 10.89], [7.86, 10.2, 12.64], [11.7, 9.55, 14.29], [7.69, 14.41, 8.97], [13.51, 5.1, 6.45], [7.79, 5.93, 1.41], [2.51, 1.99, 6.04], [13.14, 8.36, 2.92], [9.28, 3.48, 3.72], [11.24, 11.58, 2.86], [7.05, 9.23, 5.77], [5.21, 0.08, 2.7], [7.48, 6.09, 14.02], [1.58, 14.06, 3.4], [13.32, 0.61, 0.16], [14.91, 13.97, 14.43], [3.35, 5.9, 2.0], [14.37, 2.29, 3.81], [7.06, 0.3, 14.37], [14.7, 14.43, 6.56], [9.27, 10.98, 4.09]], "Te": [[3.69, 0.18, 9.46], [8.02, 13.24, 4.38], [0.76, 1.6, 8.44], [3.07, 4.1, 3.95], [0.58, 7.89, 7.61], [14.74, 11.97, 1.05], [2.8, 9.22, 0.47], [5.98, 11.9, 6.28], [12.46, 13.92, 8.79], [0.85, 7.63, 10.4], [9.46, 6.53, 5.28], [1.24, 7.46, 13.66], [6.91, 3.02, 11.07], [1.65, 3.98, 9.8], [14.02, 5.46, 10.47], [4.6, 6.57, 9.5], [12.64, 12.9, 4.58], [4.21, 10.85, 2.78], [8.52, 2.2, 1.71], [10.51, 6.2, 7.75], [14.11, 10.18, 14.02], [10.8, 10.26, 10.14], [5.77, 8.55, 3.74], [0.23, 6.73, 2.54], [8.28, 8.29, 2.21], [11.42, 7.6, 1.21], [14.76, 0.58, 10.99], [9.72, 10.61, 7.63], [10.43, 14.86, 7.17], [7.11, 7.48, 9.93], [2.89, 0.7, 1.8], [4.37, 6.13, 6.77], [4.14, 1.21, 12.05], [3.47, 9.85, 10.35], [8.24, 4.98, 9.31], [12.85, 2.72, 5.86], [11.31, 5.55, 12.82], [1.85, 12.49, 7.25], [1.53, 2.31, 12.28], [13.78, 10.7, 5.98], [11.68, 3.55, 0.67], [3.78, 10.35, 7.62], [13.85, 5.15, 14.94], [9.42, 11.95, 13.69], [11.58, 9.08, 6.25], [11.05, 12.91, 10.94], [8.99, 3.09, 12.86], [9.9, 14.62, 1.99], [11.26, 5.11, 3.21], [6.48, 4.12, 6.42], [10.18, 2.63, 7.94], [11.15, 1.64, 11.85], [1.65, 8.1, 4.49], [6.87, 11.64, 1.31], [1.11, 5.22, 6.95]]}}, "density": {"method": "The volume that VASP's r²SCAN+rVV10 gave after the learned potential's quench.", "known_error": "It was about 4% under the measured density in 32 chalcogenide glasses and films.", "g_per_cm3": 5.22}, "thermal_conductivity": {"method": "Calculated by the harmonic theory of Allen and Feldman, in r²SCAN+rVV10 without spin, by our plane-wave PAW DFT code. That relaxed the cell's atoms again at its volume, to 0.003 eV/Å, and found its force constants by perturbation theory, at 300 eV and Γ. They were interpolated to 4×4×4 wavevectors. The long-ranged forces of the Born charges are left out in this cell, where the filled and empty levels at that k-point, which may be a defect's, lie within 0.5 eV, and the levels there are smeared by 0.05 eV. A mode's diffusivity sums its couplings to the others by the heat flux, and we gave that sum's delta function a Gaussian's standard deviation of 0.29 meV, which is four spacings of the lower half of the modes. The modes have Bose–Einstein statistics, and the structure is frozen at every temperature. Anharmonicity, the long free paths of sound waves, any electrons' heat and a film's interfaces are left out.", "known_error": "It usually reads low, and it failed its check on changes. For about 35 chalcogenide glasses and films at room temperature, it gave a median of about 0.75 of the measured value, and 0.6 to 1.15 for eight in ten. Most bulk selenides read about 0.7, as did Ge₂Sb₂Te₅, the best-measured film, while one laboratory's films and two Te-rich glasses mostly read high. It followed the changes among bulk Ge–Ga–Se glasses, but among like tellurides it did worse than assuming none. Other temperatures are unchecked, and many such glasses soften or crystallise below 600 K.", "at_300_k_w_per_m_k": 0.128, "along_x_y_and_z_at_300_k_w_per_m_k": [0.127, 0.127, 0.13], "by_temperature_w_per_m_k": {"100 K": 0.122, "150 K": 0.126, "200 K": 0.127, "250 K": 0.128, "300 K": 0.128, "400 K": 0.129, "500 K": 0.129, "600 K": 0.129}}, "notes_on_the_results": {"remarks": ["2 melts gave no relaxation. The relaxation stalled."]}, "run_times": ["r²SCAN+rVV10 relaxation, perturbation theory and Allen–Feldman sums in our DFT code (100 atoms): 2,840 s on 16 vCPUs (AMD EPYC)."]}